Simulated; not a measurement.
{"material": "amorphous SiO₂/largely crystalline HfO₂ with an oxide layer of 75% Y and 25% Mg", "family": "dipole layers between amorphous silica and largely crystalline hafnia", "design": {"dopant": "Mg", "codopant": "Y", "share": 75}, "added_cations_1e14_per_cm2": {"Mg": 1.81, "Y": 5.44}, "method": "Learned potentials made this structure. NEP89 quenched the two films, and PET-MAD relaxed them, and then, with every mass set to 25 u, melted the middle of the stack at 5000 K, held it at 3200 K for 4.5 ps, cooled it to 1400 K in 9 ps and then to 100 K, and relaxed it. r²SCAN at 500 eV (PAW, Γ point, dipole correction) then relaxed it for up to 12 steps, towards 0.12 eV/Å. Atoms tagged 0 stayed where the potentials put them, and those tagged 2 moved as one body. The undoped stacks' and crystalline oxides' values were calculated beforehand in the DFT code, with the same PAW files. A threshold shift is the vacuum step of a blank, which is the same stack with a layer of HfO₂, less this stack's.", "check_against_measurements": "This method missed its check: for six elements, differences between mean shifts were 0.32 V off, where 0.25 was allowed and predicting no change gives 0.44. That supports a large change's direction, and not its size. The other quantities are unchecked. Measured with Y alone, in other stacks: −0.14 V for 0.1 nm of its oxide, and −0.22 V for 0.7 nm (Zheng et al., IEEE Transactions on Electron Devices, 2022).", "limits": "There is no silicon channel, gate metal or fixed charge, and the layer was put at the interface by hand. The potentials have no explicit long-range electrostatics. PET-MAD's energies favour large dipoles more than r²SCAN's do, so it probably exaggerates differences between layers. The slab's free faces can set its gap. The melt's height is fixed by an assumed volume for each oxide, which the added thickness mostly repeats.", "note": "This is one small glass. Its step scatters from glass to glass by 0.6 to 1.2 V, depending on the layer, so only the mean of many is a prediction. A state's shares are as the DFT code divides it among the atoms, and another division would give other shares.", "zero_of_the_shifts": "The blank only adds HfO₂ to HfO₂, which should shift nothing, yet its vacuum step lies 0.26 ± 0.05 V from that of the stack with no layer, for an unknown cause. So the zero of these shifts is unsure by about that much, and those from the blank were mostly more negative than the measured ones.", "threshold_shift_of_all_cells_V": {"mean": -0.417, "standard_error": 0.074, "cells": 127, "mean_from_the_stack_with_no_layer": -0.151}, "r2SCAN": {"vacuum_step_hafnia_less_silica_eV": -2.247, "slab_gap_eV": 3.789, "highest_filled_state_shares": {"O": 0.95, "Si": 0.02, "Hf": 0.01, "Mg": 0.0, "Y": 0.01}, "lowest_empty_state_shares": {"O": 0.4, "Si": 0.0, "Hf": 0.6, "Mg": 0.0, "Y": 0.0}, "threshold_shift_V": 0.352, "largest_force_left_eV_per_angstrom": 0.092, "dopants": {"Mg": {"effective_coordination_number": 3.81, "oxygen_bond_angstrom": 1.974, "share_of_its_oxygens_on_Si": 0.75, "share_of_its_oxygens_on_Hf": 0.5}, "Y": {"effective_coordination_number": 5.38, "oxygen_bond_angstrom": 2.253, "share_of_its_oxygens_on_Si": 0.46, "share_of_its_oxygens_on_Hf": 0.61}}, "Si_O_Si_bridges": 40, "oxygens_on_one_Si": 17, "O_O_bonds": 0}, "structure_from_the_learned_potentials": {"cell_angstrom": [10.5, 10.5, 29.0], "elements": "O O O O Si Si O Si Si Si Si O O Si O O O O Si O O O Si O O O Si Si O Si Si Si Si O O O O Si O O O Si O Si O O O O Si O O O O O O Si Si O Si O O O O O Si O O O O Si O O Hf O O O O O O O O O O O O O O Hf O Hf O Hf O O Hf O O O O O Hf Hf O Hf O O O O O Hf O Hf Hf Hf O Hf O Hf O Hf O O O O O O Hf Hf Hf O Hf O O O Hf Hf Hf O O O O Hf Hf O O Mg O Y Mg O O O Y O Y O Y O O O Y Y O", "tags": "1110011010111111010010010010010001010111011110111000001101001110101001011121111211222112221122121211212122222221122212121212111222121121211211121111111111111111111", "positions_angstrom": [[1.425, 2.82, 10.009], [9.121, 3.57, 15.244], [3.667, 4.541, 12.205], [1.158, 9.436, 7.244], [10.282, 9.322, 8.051], [9.829, 7.829, 16.708], [4.334, 9.104, 12.739], [3.871, 9.848, 6.559], [3.07, 3.353, 13.205], [7.702, 5.45, 6.51], [3.928, 0.19, 9.484], [6.791, 8.571, 11.773], [1.508, 5.38, 11.051], [5.154, 4.099, 16.342], [7.75, 4.623, 12.798], [8.591, 6.584, 11.181], [6.388, 6.367, 6.311], [0.338, 0.761, 11.482], [8.786, 3.986, 8.903], [4.925, 8.612, 6.389], [10.256, 4.582, 9.17], [4.45, 1.598, 8.88], [5.206, 7.167, 7.072], [8.382, 0.636, 10.764], [5.641, 7.363, 8.637], [8.546, 9.056, 5.471], [3.083, 8.447, 13.512], [4.771, 2.083, 7.367], [7.656, 3.997, 5.776], [1.23, 4.412, 9.757], [1.164, 9.407, 5.633], [3.706, 4.853, 7.967], [9.131, 0.048, 5.874], [4.883, 4.869, 9.06], [3.899, 6.18, 7.031], [8.073, 3.92, 10.349], [9.299, 10.493, 7.503], [7.695, 5.198, 11.328], [6.232, 0.432, 12.897], [3.85, 6.713, 10.59], [9.624, 7.906, 7.59], [9.706, 10.293, 10.834], [2.747, 6.872, 12.95], [8.231, 7.878, 12.108], [5.078, 10.073, 10.455], [0.422, 7.996, 5.224], [2.662, 0.527, 10.43], [0.602, 8.789, 16.057], [5.225, 6.271, 9.811], [3.931, 3.467, 7.135], [6.352, 2.299, 7.235], [4.395, 0.877, 6.324], [0.125, 0.099, 5.167], [2.744, 9.601, 5.374], [6.275, 3.838, 15.216], [1.654, 1.608, 11.08], [9.46, 7.758, 5.954], [9.428, 9.037, 11.908], [7.792, 2.586, 6.581], [8.871, 6.288, 5.734], [6.253, 5.835, 10.939], [4.349, 2.689, 16.521], [1.839, 6.027, 16.371], [8.246, 1.367, 5.591], [5.634, 9.726, 11.964], [8.867, 2.793, 7.792], [2.062, 2.35, 12.429], [2.251, 5.004, 8.666], [7.91, 5.144, 8.116], [2.944, 5.878, 11.652], [3.472, 9.816, 8.146], [10.415, 9.498, 9.618], [5.039, 7.612, 16.464], [2.793, 0.756, 18.024], [1.526, 9.488, 23.83], [4.469, 5.55, 16.001], [8.605, 7.722, 18.087], [5.843, 9.477, 16.182], [8.755, 9.056, 16.115], [6.768, 5.99, 23.833], [3.479, 9.349, 20.089], [3.47, 7.611, 17.918], [1.84, 7.738, 22.013], [9.583, 9.493, 23.781], [9.58, 5.997, 23.788], [8.381, 4.247, 18.27], [8.947, 0.794, 17.946], [5.62, 0.74, 23.402], [4.37, 4.247, 21.82], [8.212, 5.993, 22.311], [5.907, 4.268, 17.852], [4.505, 7.639, 19.745], [4.37, 0.74, 21.815], [7.096, 4.242, 22.017], [7.333, 9.575, 17.537], [7.095, 0.741, 22.017], [5.754, 5.921, 19.779], [4.326, 6.0, 23.778], [6.019, 8.113, 18.427], [3.211, 6.069, 20.112], [5.624, 4.242, 23.405], [9.796, 0.633, 19.755], [7.094, 7.742, 22.02], [7.243, 5.989, 18.412], [1.843, 0.74, 22.013], [9.622, 0.742, 21.827], [9.582, 2.491, 23.782], [6.769, 9.492, 23.833], [1.841, 4.244, 22.008], [2.958, 9.489, 22.297], [4.327, 9.493, 23.77], [1.945, 2.56, 18.169], [9.248, 1.724, 15.878], [0.378, 0.74, 23.408], [9.622, 4.244, 21.828], [5.62, 7.741, 23.406], [0.478, 2.343, 19.559], [0.378, 4.241, 23.409], [0.612, 4.355, 18.022], [0.376, 7.739, 23.411], [6.769, 6.559, 16.477], [1.524, 5.986, 23.831], [8.535, 9.466, 20.18], [1.525, 2.494, 23.824], [3.129, 4.275, 18.227], [5.752, 2.657, 19.804], [9.859, 4.232, 19.675], [2.961, 5.992, 22.3], [8.21, 9.492, 22.309], [4.328, 2.492, 23.769], [1.893, 5.944, 18.339], [6.769, 2.491, 23.829], [6.37, 0.48, 18.633], [4.259, 2.456, 13.711], [8.212, 2.491, 22.308], [9.845, 7.765, 19.766], [2.959, 2.493, 22.295], [8.468, 2.421, 20.128], [3.148, 2.586, 20.116], [9.623, 7.738, 21.827], [0.54, 9.589, 19.472], [4.527, 4.217, 19.685], [7.201, 2.381, 18.453], [4.37, 7.74, 21.817], [3.678, 7.956, 14.984], [2.983, 5.958, 14.83], [0.49, 5.958, 19.963], [7.855, 5.41, 14.779], [7.971, 1.229, 12.52], [7.283, 1.662, 16.423], [8.447, 7.523, 13.663], [9.628, 6.391, 15.943], [4.424, 0.811, 19.59], [8.471, 6.07, 20.134], [5.524, 1.49, 15.023], [1.717, 9.23, 13.539], [0.536, 4.446, 15.772], [2.197, 4.205, 14.298], [0.678, 2.196, 16.532], [0.475, 7.508, 18.034], [1.908, 9.305, 17.737], [10.091, 9.233, 14.126], [9.14, 0.782, 14.138]]}, "structure_after_r2SCAN": {"cell_angstrom": [10.5, 10.5, 29.0], "elements": "O O O O Si Si O Si Si Si Si O O Si O O O O Si O O O Si O O O Si Si O Si Si Si Si O O O O Si O O O Si O Si O O O O Si O O O O O O Si Si O Si O O O O O Si O O O O Si O O Hf O O O O O O O O O O O O O O Hf O Hf O Hf O O Hf O O O O O Hf Hf O Hf O O O O O Hf O Hf Hf Hf O Hf O Hf O Hf O O O O O O Hf Hf Hf O Hf O O O Hf Hf Hf O O O O Hf Hf O O Mg O Y Mg O O O Y O Y O Y O O O Y Y O", "tags": "1110011010111111010010010010010001010111011110111000001101001110101001011121111211222112221122121211212122222221122212121212111222121121211211121111111111111111111", "positions_angstrom": [[1.428, 2.81, 10.009], [9.183, 3.485, 15.23], [3.705, 4.481, 12.193], [1.158, 9.436, 7.244], [10.282, 9.322, 8.051], [9.901, 7.717, 16.744], [4.365, 9.047, 12.763], [3.871, 9.848, 6.559], [3.108, 3.302, 13.197], [7.702, 5.45, 6.51], [3.936, 0.185, 9.481], [6.81, 8.544, 11.788], [1.532, 5.342, 11.075], [5.218, 4.012, 16.37], [7.737, 4.618, 12.797], [8.615, 6.569, 11.19], [6.388, 6.367, 6.311], [0.348, 0.744, 11.488], [8.786, 3.986, 8.903], [4.925, 8.612, 6.389], [10.257, 4.578, 9.184], [4.45, 1.598, 8.88], [5.206, 7.167, 7.072], [8.397, 0.596, 10.757], [5.641, 7.363, 8.637], [8.546, 9.056, 5.471], [3.134, 8.365, 13.544], [4.771, 2.083, 7.367], [7.656, 3.997, 5.776], [1.235, 4.403, 9.758], [1.164, 9.407, 5.633], [3.706, 4.853, 7.967], [9.131, 0.048, 5.874], [4.883, 4.866, 9.061], [3.899, 6.18, 7.031], [8.082, 3.92, 10.352], [9.299, 10.493, 7.503], [7.702, 5.192, 11.325], [6.249, 0.387, 12.91], [3.864, 6.688, 10.608], [9.624, 7.906, 7.59], [9.727, 10.263, 10.839], [2.811, 6.797, 12.984], [8.254, 7.858, 12.121], [5.076, 10.058, 10.47], [0.422, 7.996, 5.224], [2.668, 0.517, 10.426], [0.658, 8.702, 16.109], [5.233, 6.267, 9.806], [3.931, 3.467, 7.135], [6.352, 2.299, 7.235], [4.395, 0.877, 6.324], [0.125, 0.099, 5.167], [2.744, 9.601, 5.374], [6.319, 3.779, 15.217], [1.659, 1.595, 11.071], [9.46, 7.758, 5.954], [9.444, 9.023, 11.934], [7.792, 2.586, 6.581], [8.871, 6.288, 5.734], [6.27, 5.839, 10.929], [4.424, 2.597, 16.541], [1.9, 5.926, 16.408], [8.246, 1.367, 5.591], [5.643, 9.69, 11.967], [8.867, 2.793, 7.792], [2.074, 2.323, 12.431], [2.251, 5.004, 8.666], [7.91, 5.144, 8.116], [2.977, 5.826, 11.66], [3.472, 9.816, 8.146], [10.424, 9.473, 9.622], [5.109, 7.508, 16.501], [2.847, 0.638, 18.062], [1.613, 9.348, 23.863], [4.519, 5.461, 16.057], [8.689, 7.577, 18.118], [5.928, 9.352, 16.262], [8.814, 8.94, 16.164], [6.855, 5.85, 23.865], [3.549, 9.215, 20.129], [3.546, 7.491, 17.964], [1.927, 7.598, 22.046], [9.67, 9.353, 23.813], [9.667, 5.857, 23.82], [8.455, 4.12, 18.301], [8.99, 0.664, 17.965], [5.708, 0.6, 23.434], [4.457, 4.108, 21.853], [8.299, 5.854, 22.343], [5.97, 4.166, 17.876], [4.575, 7.501, 19.784], [4.457, 0.6, 21.848], [7.183, 4.102, 22.05], [7.417, 9.42, 17.611], [7.182, 0.602, 22.049], [5.816, 5.782, 19.826], [4.413, 5.86, 23.811], [6.109, 7.96, 18.494], [3.279, 5.937, 20.149], [5.711, 4.102, 23.437], [9.849, 0.508, 19.777], [7.181, 7.602, 22.052], [7.296, 5.86, 18.452], [1.93, 0.6, 22.046], [9.71, 0.602, 21.859], [9.669, 2.352, 23.814], [6.856, 9.352, 23.865], [1.928, 4.104, 22.04], [3.045, 9.35, 22.329], [4.414, 9.353, 23.802], [2.003, 2.44, 18.184], [9.285, 1.65, 15.897], [0.465, 0.6, 23.44], [9.709, 4.104, 21.86], [5.707, 7.601, 23.438], [0.541, 2.204, 19.574], [0.465, 4.101, 23.441], [0.677, 4.24, 18.052], [0.463, 7.599, 23.444], [6.837, 6.458, 16.516], [1.612, 5.847, 23.864], [8.592, 9.331, 20.203], [1.612, 2.354, 23.857], [3.192, 4.146, 18.255], [5.818, 2.535, 19.825], [9.93, 4.103, 19.7], [3.048, 5.852, 22.332], [8.297, 9.352, 22.342], [4.415, 2.353, 23.802], [1.962, 5.818, 18.368], [6.856, 2.352, 23.861], [6.437, 0.36, 18.652], [4.284, 2.389, 13.713], [8.3, 2.352, 22.34], [9.918, 7.631, 19.798], [3.046, 2.353, 22.327], [8.538, 2.286, 20.165], [3.218, 2.458, 20.148], [9.71, 7.599, 21.859], [0.596, 9.465, 19.503], [4.589, 4.085, 19.714], [7.263, 2.26, 18.479], [4.457, 7.6, 21.85], [3.748, 7.882, 15.016], [3.048, 5.89, 14.869], [0.56, 5.829, 20.005], [7.915, 5.333, 14.785], [8.012, 1.144, 12.53], [7.338, 1.66, 16.455], [8.481, 7.486, 13.673], [9.708, 6.296, 15.946], [4.49, 0.68, 19.612], [8.535, 5.939, 20.166], [5.583, 1.455, 15.007], [1.753, 9.127, 13.593], [0.597, 4.354, 15.777], [2.265, 4.148, 14.315], [0.717, 2.102, 16.564], [0.546, 7.381, 18.07], [1.979, 9.181, 17.775], [10.127, 9.147, 14.165], [9.154, 0.689, 14.177]]}, "run_times": ["melt and quench of 2 cells with the learned potential PET-MAD, 64 runs (163 atoms): 2,088 to 6,359 s each on 4 vCPUs (AMD EPYC, Intel Xeon).", "r²SCAN relaxation, 127 runs (163 atoms): 118 to 863 s each on 16 vCPUs (AMD EPYC, Intel Xeon).", "HSE06 single point, 4 runs (163 atoms): 732 to 803 s each on 16 vCPUs (AMD EPYC, Intel Xeon)."]}